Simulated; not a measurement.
{"formula": "MgFeSnF6", "space_group": "C2", "property": "band gap and magnetic moments under pressure", "method": {"name": "r²SCAN+U (U = 2.5 eV on Fe), from cells of slightly less and more volume with the shape and atoms relaxed, at 0 K", "program": "dft", "known_error": "In our tests of r²SCAN on nine mostly stiff crystals without moments, the gap's dE/d ln V was on average 1.0 eV from the measured one and its dE/dP 7 meV per GPa, though a soft crystal's error per GPa can be many times that, and those tests say nothing of a magnet's slopes."}, "notes": ["The slopes leave out spin–orbit coupling, which can change them.", "The remaining notes are on the crystal's structure and ground state.", "In our tests on five chlorides and bromides, the gap in r²SCAN with a U was up to 1.5 eV too narrow. We have tested no fluoride, whose gap may be several eV too narrow.", "r²SCAN+U can choose the wrong magnetic order, or give one to a crystal that really has none."], "caution": "Some of these results are doubtful; see the notes after them.", "values": {"gap_slope_with_pressure_meV_per_GPa": -22.3, "gap_slope_with_log_volume_eV": 1.33, "least_direct_gap_slope_with_log_volume_eV": 0.36, "log_moment_slope_with_log_volume": 0.0, "hydrostatic_bulk_modulus_GPa": 59.6}, "structure": {"cell": {"a": 5.291, "b": 9.518, "c": 5.058, "beta": 90.66}, "sites": [["Mg", "2a", 0, 0, 0], ["Fe", "2a", 0, 0.6723, 0], ["Sn", "2b", 0, 0.3463, 0.5], ["F", "4c", 0.1392, 0.8454, 0.7853], ["F", "4c", 0.1816, 0.1454, 0.798], ["F", "4c", 0.1842, 0.5092, 0.7716]], "relaxed_in": "r²SCAN+U (U = 2.5 eV on Fe)", "starting_structure": "a calculated one from the Alexandria database"}, "ground_state": {"method": "r²SCAN+U", "program": "dft", "energy_above_hull_meV_per_atom": 69, "band_gap_eV": 3.17, "band_gap_with_spin_orbit_eV": 3.13, "magnetic_order": "ferromagnetic", "kind_of_order_is_decided_in_this_method": false}, "notes_on_the_results": {"notes": ["With 2% less and more volume (steps of 0.02 in ln V), and the shape and atoms relaxed, in the same magnetic order, the pressure changes by +1.26 and −1.12 GPa, which is a bulk modulus of 59.6 GPa. Each 1% of volume changes a by 0.14%, b by 0.26% and c by 0.60%, and the angles too.", "The r²SCAN+U gap changes by −30 meV when squeezed and by +23 meV when stretched, so dE/d ln V is 1.33 eV and dE/dP is −22.3 meV per GPa.", "The least direct gap changes by −11 meV when squeezed and by +4 meV when stretched, so its dE/d ln V is 0.36 eV and its dE/dP is −6.0 meV per GPa. The two sides differ, so that slope is rough.", "The integral of the spin density's size, which is 0.45 μB per atom, changes by 0.00% when squeezed and by 0.00% when stretched, so d ln m/d ln V is 0.00. The net moment doesn't change.", "A slope of under 1 eV in the volume is within the method's error, so even its sign is unsure.", "The remaining notes are on the crystal's structure and ground state.", "The magnetic order is undecided, since the lowest states are too close to rank with confidence.", "The gap depends on the order: in r²SCAN+U and on the same k-points, another state, with opposed spins and no net moment, has a gap that is 0.09 eV wider."]}, "run_times": {"this_property": ["r²SCAN+U relaxation in a fixed cell, 9 runs (9 atoms, 300 k-points, spin-polarised): from 20 s (1 step) to 55 s (5 steps) on 16 vCPUs (AMD EPYC), summing to 5.1 min.", "r²SCAN+U single point with band energies, 3 runs (9 atoms, 300 k-points, spin-polarised): from 16 s (bands at 69 k-points) to 18 s (bands at 47 k-points) on 16 vCPUs (AMD EPYC), summing to 50 s.", "Together these used 95 vCPU-minutes."]}}